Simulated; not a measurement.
{"formula": "CaIrF6", "space_group": "Fm-3m", "property": "magnetic ground state among collinear orders", "method": {"name": "r²SCAN", "program": "The DFT code, and the DFT code for spin–orbit coupling, in r²SCAN's locally collinear form", "known_error": "On insulators without a U in our tests, it told rightly whether a magnet has a net moment or is an antiferromagnet in 124 of 135, missed measured ordered moments by 0.4 μB on average, and gave an order to 9 of 22 that really have none. Its competing phases and elements may have used one too. Put on one zero, their energies agreed within 0.13 meV per atom in nine of ten, but about one magnetic run in fifty ended in another state."}, "notes": ["The moments are spins alone, and a site's is that within a sphere whose radius is about 0.4 of its atom's shortest bond. That holds only a third to three quarters of a 4d or 5d ion's spin.", "The values with spin–orbit coupling rest on a further run, with no atom moved and the spins started along c. All the others leave it out."], "caution": "Some of these results are doubtful; see the notes after them.", "structure": {"cell": {"a": 8.355}, "sites": [["Ca", "4a", 0, 0, 0], ["Ir", "4b", 0.5, 0.5, 0.5], ["F", "24e", 0.2681, 0, 0]], "relaxed_in": "r²SCAN", "starting_structure": "a calculated one from the Alexandria database"}, "values": {"magnetic_order": "ferromagnetic", "kind_of_order_is_decided_in_this_method": false, "net_moment_μB_per_formula_unit": 1.0, "magnetisation_T": 0.08, "site_moments_μB": {"Ir": 0.51, "F": [0.06, -0.01]}, "with_spin_orbit": {"sizes_of_spin_moments_μB": {"Ir": 0.0}, "net_spin_moment_μB_per_formula_unit": 0.01}, "without_it_on_the_same_k_points": {"sizes_of_spin_moments_μB": {"Ir": 0.52}, "net_spin_moment_μB_per_formula_unit": 1.0}, "list_of_orders_from_another_structure_or_filling": [{"order": "spins opposed in half of the Ir–Ir pairs at 5.90 Å", "energy_meV_per_magnetic_atom": -125}, {"order": "spins opposed in 7/12 of the Ir–Ir pairs at 5.90 Å", "energy_meV_per_magnetic_atom": -125}, {"order": "spins opposed in 2/3 of the Ir–Ir pairs at 5.90 Å", "energy_meV_per_magnetic_atom": -78}, {"order": "parallel spins", "energy_meV_per_magnetic_atom": 0}]}, "ground_state": {"method": "r²SCAN", "program": "The DFT code, and the DFT code for spin–orbit coupling, in r²SCAN's locally collinear form", "energy_above_hull_meV_per_atom": 14}, "notes_on_the_results": {"notes": ["By their coarse meshes of k-points, the list's energies can be several meV off.", "The crystal lies 14 meV per atom above another structure of this formula, one built by analogy with a form of CaRhF₆, in space group R-3.", "The magnetic order is undecided, since the lowest states are too close to rank with confidence. One of them has opposed spins and no net moment, and the values are for another.", "This is the lowest state found from nine collinear starts. The list's distances and energies, per Ir, are from rougher runs with fewer k-points, on the structure to which parallel spins first relaxed. With the two compared states relaxed and with the full k-points, the best other state lies within 0.1 meV per Ir of it. The gap depends on the order: in r²SCAN and on the same k-points, another state, with opposed spins and no net moment, has a gap that is 0.08 eV wider. The list leaves out the state without moments, which lies at +146. In the list, the state at 0 is a metal.", "Parallel spins gain 129 meV per Ir on leaving the crystal's symmetry, under which the electrons share a degenerate level's orbitals equally. That comes from filling some of those orbitals rather than others, together with the distortion, and mostly from the filling if the atoms hardly move.", "A distortion to a lower symmetry shifts atoms by up to 0.04 Å, which is averaged out in the structure that is given. Before that averaging, Ir has 6 F (4 at 1.92 and 2 at 1.97 Å).", "The list is from before parallel spins gained 129 meV per Ir, so its differences hold much of that gain, and aren't couplings of the spins.", "Without a U, the gap in r²SCAN of a compound with moments on an open d shell can be several times too narrow.", "In a run with spin–orbit coupling, the spin density nearly cancels within each atom and over the cell, but it doesn't vanish. The magnetic orders were compared without the coupling, which can change which is lowest.", "The two runs' gaps are 0.61 eV with the coupling and 0.39 eV without it, and the gap that is given adds that change to the ground state's own.", "With spin–orbit coupling, Ir's spin density can point many ways within each atom, and r²SCAN has no unique form for that. The run with it takes the locally collinear form, which follows the spin's direction at each point. The gap and Ir's spin can depend strongly on that choice, and on the code. The projected form, which is the DFT code's default and takes only the spin along one axis, tends to give narrower gaps, and the multicollinear form wider ones. None is known to be the most accurate.", "The integral of the spin density's size, whatever its direction, is 1.07 μB per formula unit with the coupling and 1.08 without it."]}}